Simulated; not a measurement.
{"formula": "Sn2WF8", "space_group": "C2/m", "property": "Mössbauer parameters", "of": {"nucleus": "119Sn"}, "method": {"name": "r²SCAN+rVV10", "program": "dft", "known_error": "In our tests its isomer shifts missed 27 measured ones by 0.12 mm/s on average, and its splittings were typically a quarter off, and too large for tin(II)."}, "notes": ["The parameters are for atoms at rest. Velocities are for the γ ray of 23.87 keV. They are calculated without the U, on the structure and in the magnetic order that r²SCAN+U+rVV10 gave. The splitting has the sign of eQVzz, for the excited level's tabulated quadrupole moment Q of −132 mb (Stone, IAEA, INDC(NDS)-0833, 2021).", "The hyperfine field rests on the calculated magnetic order, leaves out its orbital and dipolar parts, and isn't given as a value. At Sb in Pd₂MnSb it was 15% too large (Phys. Rev. C 13, OSTI 7362589).", "The isomer shift is against CaSnO₃ or SnO₂, from the density at the nucleus by a straight line that is fitted to the measured shifts of 27 sites. How well it ranks similar crystals hasn't been tested.", "Spin–orbit coupling is left out, which can move the gradients at and beside Sn and W. In our tests it moved some heavy elements' by next to nothing, and Bi's in Bi₂Se₃ by over half.", "The gradients are those of the magnetic state, whose order, uneven filling of the orbitals or slight distortion can give a site a gradient or an asymmetry that the structure's symmetry forbids.", "The remaining notes are on the crystal's structure and ground state.", "The magnetic orders were compared without spin–orbit coupling, which is strong on W, and can change which is lowest.", "r²SCAN+U+rVV10 can choose the wrong magnetic order, or give one to a crystal that really has none."], "caution": "The crystal's structure or ground state is in some doubt; see the notes after the results.", "values": {"sites": {"Sn": {"isomer_shift_mm_per_s": 3.78, "quadrupole_splitting_mm_per_s": 1.91, "Vzz_1e21_V_per_m2": -23.0, "asymmetry": 0.11, "Vzz_axis": "towards a neighbouring F", "contact_hyperfine_field_T": null}}}, "structure": {"cell": {"a": 9.408, "b": 7.469, "c": 5.381, "beta": 106.75}, "sites": [["Sn", "4i", 0.3607, 0, 0.6983], ["W", "2a", 0, 0, 0], ["F", "4i", 0.118, 0, 0.7549], ["F", "4i", 0.3948, 0, 0.1004], ["F", "8j", 0.1236, 0.1962, 0.2049]], "relaxed_in": "r²SCAN+U+rVV10 (U = 3 eV on W)", "starting_structure": "a calculated one from the Alexandria database"}, "ground_state": {"method": "r²SCAN+U+rVV10", "program": "dft", "energy_above_hull_meV_per_atom": 9, "magnetic_order": "ferromagnetic", "kind_of_order_is_decided_in_this_method": false}, "notes_on_the_results": {"notes": ["At Sn the calculation gives a contact hyperfine field of −2.7 T, counted as positive along the crystal's net spin moment.", "By Löwdin's projections, Sn's valence shell holds 1.80 s and 1.05 p electrons, of which the p orbital along the axis of Vzz holds 0.48 electrons, and the two across it 0.29 each on average. These counts move charge from anions to cations, so they compare only between sites with like neighbours, and to about 0.03 electron. In our tests an imbalance of under 0.2 electron followed the gradient poorly. In a few test crystals an s electron was worth about +3.6 mm/s of shift, and a p electron −0.4.", "The remaining notes are on the crystal's structure and ground state.", "The lowest calculated mixture of competing phases rests on the fitted energy of W, with which that metal's compounds are usually off by 0.1 eV for each of its atoms, and seldom by over 0.3. Alloys and other metal-rich compounds of W are left out in r²SCAN+U+rVV10, and one of them might lower the mixture.", "The magnetic order is undecided, since the lowest states are too close to rank with confidence.", "The gap depends on the order: in r²SCAN+U+rVV10 and on the same k-points, another state, with opposed spins and no net moment, has a gap that is 0.09 eV wider.", "The electrons with a U may settle in several states, and this is the lowest that a search found in this cell.", "The gap in r²SCAN+U+rVV10 may be too narrow, but a U on Mo or W can also open a gap in a crystal that is really a metal."]}, "run_times": {"this_property": ["r²SCAN+rVV10 single point (11 atoms, 60 k-points, spin-polarised): 34 s on 4 vCPUs (AMD EPYC).", "r²SCAN+rVV10 single point, 2 runs (11 atoms, 196 k-points, spin-polarised): 16 to 18 s each on 16 vCPUs (AMD EPYC).", "r²SCAN+rVV10 single point with electric field gradients (11 atoms, 196 k-points, spin-polarised): 19 s on 16 vCPUs (AMD EPYC).", "Together these used 16 vCPU-minutes."]}}